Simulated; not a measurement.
{"formula": "Sr2CoH5", "space_group": "I4mm", "property": "effective masses", "method": {"name": "r²SCAN without spin–orbit coupling or phonons, as the bare bands' conductivity masses, averaged over each edge's carriers at 300 K", "program": "The DFT code and BoltzTraP2 26.3.1", "known_error": "We have no test on the edges of a gap that may lie between d levels, whose masses depend strongly on the functional."}, "notes": ["A carrier's mass is the harmonic mean over directions.", "The distance to the next band is the least at one k-point, among the states within 0.1 eV of the edge.", "Coordinates of k are in the reciprocal axes of the conventional cell.", "The remaining notes are on the crystal's structure and ground state.", "r²SCAN puts the magnetic metals Cr, Fe and Co too low in energy beside many of their compounds, so this crystal's energy above the hull may be too high."], "caution": "Some of these results are doubtful; see the notes after them.", "structure": {"cell": {"a": 5.219, "c": 7.522}, "sites": [["Sr", "4b", 0, 0.5, 0], ["Co", "2a", 0, 0, 0.238], ["H", "2a", 0, 0, 0.0195], ["H", "8c", 0.2115, 0.2115, 0.2545]], "relaxed_in": "r²SCAN", "starting_structure": "a calculated one, made by putting other elements into a structure from the Materials Project or the Crystallography Open Database and relaxing it with the learned potential PET-OMat"}, "values": {"electron_mass_mₑ": 1.6, "electron_masses_by_direction_mₑ": {"in the ab plane": 1.5, "along c": 1.9}, "electron_density_of_states_mass_mₑ": 3.6, "effective_density_of_conduction_states_at_300_K_per_cm3": 1.7e+20, "conduction_bottom_at": "near k = (0.56, 0.44, 0)", "distance_to_the_next_conduction_band_eV": 1.52, "hole_mass_mₑ": 1.9, "hole_masses_by_direction_mₑ": {"in the ab plane": 1.9, "along c": 2.0}, "hole_density_of_states_mass_mₑ": 4.0, "effective_density_of_valence_states_at_300_K_per_cm3": 2e+20, "valence_top_at": "zone-boundary point k = (0.5, 0.5, 0)", "distance_to_the_next_valence_band_eV": 1.27}, "ground_state": {"method": "r²SCAN", "program": "dft", "energy_above_hull_meV_per_atom": 38, "magnetic_order": "none"}, "notes_on_the_results": {"notes": ["The conduction band comes within 0.02 eV of its bottom at the zone-boundary point k = (0.5, 0.5, 0) too.", "HSE06 puts the conduction bottom at zone-boundary point k = (0, 0, 1), so the electrons' masses may differ from these.", "The gap of these bands, 0.44 eV, is well under HSE06's with spin–orbit coupling, 0.89, but HSE06 can overstate the gaps of such compounds, so either may be the nearer.", "The remaining notes are on the crystal's structure and ground state.", "In r²SCAN, a gap as narrow as this crystal's is often half the real one, or less."]}, "run_times": {"this_property": ["r²SCAN single point with band energies, 4 runs (8 atoms, 200 k-points): from 7 s (bands at 2 k-points) to 25 s (bands at 251 k-points) on 4 vCPUs (Intel Xeon), summing to 68 s.", "r²SCAN single point with band energies, 2 runs (8 atoms, 200 k-points, bands at 320 k-points): 7 to 8 s each on 16 vCPUs (Intel Xeon).", "BoltzTraP2, band interpolation and Boltzmann transport (8 atoms, 2 bands, 521 irreducible k-points): 5 s on 4 vCPUs (AMD EPYC).", "Together these used 8.9 vCPU-minutes."]}}